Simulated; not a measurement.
{"formula": "Pd2Sc2O7", "space_group": "Fd-3m", "property": "lattice thermal conductivity", "of": {"temperature_K": 600}, "method": {"name": "the phonons' Boltzmann equation with three-phonon, four-phonon and isotope scattering, and wave-like tunnelling between branches, on forces from r²SCAN", "program": "The DFT code, phono3py 4.13 and FourPhonon 1.3, with our own scripts for the force constants", "known_error": "In our test of r²SCAN near 300 K on 7 crystals with such strongly damped phonons, it was typically a factor of 1.4 from the measured value, and mostly too low."}, "notes": ["The crystal is taken as perfectly ordered, and any mixing of its elements on one kind of site, as in a solid solution, would usually lower the conductivity, and greatly if their masses differ widely.", "The conductivity is a mean over directions, for the perfect lattice as it is at 0 K, whether or not that survives to this temperature.", "The force constants were fitted to the forces in 32 randomly displaced supercells, with Born charges found by perturbation theory with r²SCAN.", "The strongest bonds set the cubic forces' share, which says little of a loosely held atom.", "The carriers' medians are weighted by the heat that each mode carries, and that of the free path needn't be the product of the other two. These medians follow whichever modes still carry the heat, so more scattering can raise them.", "Branches are counted from the lowest at each wavevector.", "The phonons' mesh has 343 wavevectors, and a listed mode's share of the heat is that of all its equivalent wavevectors together. The modes nearest Γ also stand for the longer waves that the mesh misses, so their shares, and those of the lowest frequencies, depend on the mesh.", "Tunnelling between branches is in the conductivity, and is left out of the shares of the heat and of the medians.", "An element's sites are numbered in the order in which the structure lists them.", "Wavevectors q are in the reciprocal axes of the conventional cell.", "The remaining notes are on the crystal's structure and ground state.", "In our tests on compounds of Rh, Ir, Pd, Pt or Au with oxygen or a halogen, the gap in r²SCAN was typically 30 to 50% narrower than HSE06's, which may itself be too wide."], "caution": "Some of these results are doubtful; see the notes after them.", "structure": {"origin_choice": 2, "cell": {"a": 9.809}, "sites": [["Pd", "16c", 0, 0, 0], ["Sc", "16d", 0.5, 0.5, 0.5], ["O", "8b", 0.375, 0.375, 0.375], ["O", "48f", 0.3468, 0.125, 0.125]], "relaxed_in": "r²SCAN", "starting_structure": "a calculated one from the Alexandria database"}, "values": {"conductivity_W_per_m_K": 6.0, "isotopically_pure_conductivity_W_per_m_K": 6.1, "conductivity_in_100_nm_grains_W_per_m_K": 3.9, "frequency_below_which_heat_is_carried_in_100_nm_grains_cm-1": {"50%": 87, "90%": 265}, "percent_of_heat_by_the_lowest_three_branches_in_100_nm_grains": 75, "lattice_thermal_diffusivity_mm2_per_s": 1.7, "isochoric_heat_capacity_MJ_per_m3_K": 3.53, "heat_carriers": {"median_free_path_nm": 54, "median_speed_km_per_s": 4.3, "median_lifetime_ps": 8.7, "percent_of_heat_capacity_that_carries_half_the_heat": 0.26}, "frequency_below_which_heat_is_carried_cm-1": {"50%": 66, "90%": 190}, "percent_of_heat_by_frequency_cm-1": {"0 to 50": 31, "50 to 100": 43, "100 to 150": 12, "150 to 200": 5, "200 to 250": 2, "250 to 300": 2, "over 300": 5}, "percent_of_heat_by_branch": {"1": 27, "2": 39, "3": 19, "4": 1, "5": 1, "6": 1, "7 to 66": 13}, "modes_that_carry_the_most_heat": [{"branch": 1, "at": "q = (1/7, 1/7, 1/7)", "equivalent_wavevectors": 8, "frequency_cm-1": 38, "speed_km_per_s": 4.4, "lifetime_ps": 46, "percent_of_heat": 12.7}, {"branch": 2, "at": "q = (1/7, 1/7, 1/7)", "equivalent_wavevectors": 8, "frequency_cm-1": 38, "speed_km_per_s": 4.4, "lifetime_ps": 46, "percent_of_heat": 12.7}, {"branch": 2, "at": "q = (2/7, 2/7, 0)", "equivalent_wavevectors": 12, "frequency_cm-1": 63, "speed_km_per_s": 4.4, "lifetime_ps": 31, "percent_of_heat": 9.9}, {"branch": 3, "at": "q = (1/7, 1/7, 1/7)", "equivalent_wavevectors": 8, "frequency_cm-1": 65, "speed_km_per_s": 7.6, "lifetime_ps": 8.2, "percent_of_heat": 6.7}, {"branch": 3, "at": "q = (2/7, 0, 0)", "equivalent_wavevectors": 6, "frequency_cm-1": 78, "speed_km_per_s": 7.8, "lifetime_ps": 9.9, "percent_of_heat": 6.0}, {"branch": 2, "at": "q = (3/7, 3/7, 1/7)", "equivalent_wavevectors": 24, "frequency_cm-1": 94, "speed_km_per_s": 4.1, "lifetime_ps": 8.6, "percent_of_heat": 3.8}, {"branch": 2, "at": "q = (3/7, 1/7, 1/7)", "equivalent_wavevectors": 24, "frequency_cm-1": 69, "speed_km_per_s": 4.1, "lifetime_ps": 6.6, "percent_of_heat": 3.4}, {"branch": 1, "at": "q = (3/7, 1/7, 1/7)", "equivalent_wavevectors": 24, "frequency_cm-1": 68, "speed_km_per_s": 4.0, "lifetime_ps": 6.4, "percent_of_heat": 3.2}], "heat_capacity_weighted_anharmonic_linewidth_percent_of_frequency": 4.7, "cubic_forces_at_classical_thermal_displacements_percent_of_harmonic": 17, "four_phonon_percent_of_heat_carrying_phonons_scattering": 13, "tunnelling_percent_of_conductivity": 14}, "ground_state": {"method": "r²SCAN", "program": "dft", "energy_above_hull_meV_per_atom": 0, "magnetic_order": "none"}, "notes_on_the_results": {"notes": ["The conductivity would be 16% higher without four-phonon scattering, and unchanged in the relaxation-time approximation.", "Our own correction for the longest sound waves, which phono3py's mesh samples poorly, gives 18% of the conductivity.", "The grains' walls are taken to scatter every phonon. The conductivity in grains includes 0.84 W/(m K) of tunnelling, which was calculated again with the walls' scattering added to the modes' widths.", "Tunnelling isn't calculated again for the mean values without four-phonon scattering and with one isotope of each element, but is held at 0.84 W/(m K).", "By the fitted force constants, the lowest optical mode at Γ is 136 cm⁻¹, with 99% of its kinetic energy on Sc; and the lowest mode of the waves that double the cell, at X, is 117 cm⁻¹, with 38% of its kinetic energy on Pd, 36% on O (33% on O2) and 26% on Sc. A mode can be low because its atoms are heavy, so these shares needn't show which atom is held most loosely.", "At 600 K its phonons are strongly damped. Heat then also shifts their frequencies, which is left out, and can change the value by a third or more.", "A separate calculation of its harmonic spectrum, by frozen waves, found no imaginary mode at its own wavevectors."]}, "run_times": {"this_property": ["Drawing of randomly displaced supercells: 1 s on 4 vCPUs (AMD EPYC).", "r²SCAN single point, 36 runs: from 11 s (66 atoms, 9 k-points) to 42 s (110 atoms, 12 k-points) on 16 vCPUs, summing to 15 min.", "r²SCAN DFPT permittivity and Born charges with their ground state (22 atoms, 4×4×4 k-mesh, further k-points of its own for the field's response): 11 s on 16 vCPUs (AMD EPYC).", "phono3py and FourPhonon, phonon Boltzmann transport with three-phonon scattering and randomly sampled four-phonon processes, after a fit of force constants to given forces (22 atoms, 343 three-phonon q-points): 69 s on 16 vCPUs (Intel Xeon).", "Together these used 4.4 vCPU-hours."]}}